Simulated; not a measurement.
{"formula": "Co5RhPt6", "space_group": "Immm", "property": "magnetic ground state among collinear orders", "method": {"name": "r²SCAN", "program": "dft", "known_error": "On metals of V to Ni other than oxides and halides in our tests, it told rightly whether a magnet has a net moment or is an antiferromagnet in 82 of 96, made strong magnets' net moments 14% too large on average, and gave moments to 13 of 22 that have no magnetic order. Its competing phases and elements may have used any of our builds. Put on one zero, their energies agreed within 0.13 meV per atom in nine of ten, but about one magnetic run in fifty ended in another state."}, "notes": ["The moments are spins alone, and a site's is that within a sphere whose radius is about 0.4 of its atom's shortest bond.", "A label such as Co1 counts that element's sites, in the structure's order.", "The values with spin–orbit coupling rest on a further run, with no atom moved and the spins started along c. All the others leave it out.", "Moments that are too large can reverse the polarisation's sign, as they do in iron.", "In our tests r²SCAN made most magnetic metals' net moments too large, a few by over half. A weak moment can be several times too large, and even a large one may not be real.", "The magnetic orders were compared without spin–orbit coupling, which is strong on Rh, and can change which is lowest."], "caution": "Some of these results are doubtful; see the notes after them.", "structure": {"cell": {"a": 3.843, "b": 7.536, "c": 11.343}, "sites": [["Co", "2a", 0, 0, 0], ["Co", "4i", 0, 0, 0.3368], ["Co", "4j", 0.5, 0, 0.1719], ["Rh", "2d", 0.5, 0, 0.5], ["Pt", "4h", 0, 0.2608, 0.5], ["Pt", "8l", 0, 0.2428, 0.1679]], "relaxed_in": "r²SCAN", "starting_structure": "a calculated one from the Alexandria database"}, "values": {"magnetic_order": "ferromagnetic", "kind_of_order_is_decided_in_this_method": true, "net_moment_μB_per_formula_unit": 13.7, "magnetisation_T": 0.97, "site_moments_μB": {"Co1": 2.25, "Co2": 2.25, "Co3": 2.2, "Rh": 0.9, "Pt1": 0.41, "Pt2": 0.38}, "spin_polarisation_at_fermi_level_percent": -31, "with_spin_orbit": {"sizes_of_spin_moments_μB": {"Co": 2.22, "Rh": 0.87, "Pt": 0.38}, "net_spin_moment_μB_per_formula_unit": 13.55}, "without_it_on_the_same_k_points": {"sizes_of_spin_moments_μB": {"Co": 2.23, "Rh": 0.9, "Pt": 0.38}, "net_spin_moment_μB_per_formula_unit": 13.65}, "list_of_orders": [{"order": "parallel spins", "energy_meV_per_magnetic_atom": 0}, {"order": "spins opposed in none of the Co2–Rh pairs at 2.67 Å, none of the Co1–Co3 pairs at 2.73 Å and half of the Co1–Rh pairs at 3.77 Å", "energy_meV_per_magnetic_atom": 29}, {"order": "spins opposed in none of the Co2–Rh pairs at 2.67 Å, none of the Co1–Co3 pairs at 2.73 Å and all of the Co1–Rh pairs at 3.77 Å (0.5 μB on Rh)", "energy_meV_per_magnetic_atom": 53}]}, "ground_state": {"method": "r²SCAN", "program": "dft", "energy_above_hull_meV_per_atom": 0}, "notes_on_the_results": {"notes": ["By their coarse meshes of k-points, the list's energies can be several meV off.", "The polarisation is averaged over about 0.1 eV, and is negative since it favours the minority spin.", "This is the lowest state found from 32 collinear starts. The list's distances and energies, per Co, are from rougher runs with fewer k-points, on the structure relaxed from parallel spins. With the two compared states relaxed and with the full k-points, the best other state of short period (spins opposed in none of the Co2–Rh pairs at 2.67 Å, none of Co1–Co3 at 2.73 Å and all of Co1–Rh at 3.77 Å) lies 46 meV per Co higher. An order that turns over less often, as with two layers up and two down, or unevenly, as with one spin in four, lies closer to parallel spins, at +27 meV per Co with the full k-points, but isn't counted as the best other state. The list leaves out further states, from +73 up."]}}